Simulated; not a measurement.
{"material": "amorphous SiO₂/largely crystalline HfO₂ with an oxide layer of 50% Al and 50% Hg", "family": "dipole layers between amorphous silica and largely crystalline hafnia", "design": {"dopant": "Hg", "codopant": "Al", "share": 50}, "added_cations_1e14_per_cm2": {"Al": 3.63, "Hg": 3.63}, "method": "Learned potentials made this structure. NEP89 quenched the two films, and PET-MAD relaxed them, and then, with every mass set to 25 u, melted the middle of the stack at 5000 K, held it at 3200 K for 4.5 ps, cooled it to 1400 K in 9 ps and then to 100 K, and relaxed it. r²SCAN at 500 eV (PAW, Γ point, dipole correction) then relaxed it for up to 12 steps, towards 0.12 eV/Å. Atoms tagged 0 stayed where the potentials put them, and those tagged 2 moved as one body. The undoped stacks' and crystalline oxides' values were calculated beforehand in the DFT code, with the same PAW files. A threshold shift is the vacuum step of a blank, which is the same stack with a layer of HfO₂, less this stack's.", "check_against_measurements": "This method missed its check: for six elements, differences between mean shifts were 0.32 V off, where 0.25 was allowed and predicting no change gives 0.44. That supports a large change's direction, and not its size. The other quantities are unchecked. Measured with Al alone, in other stacks: +40 mV for each 10¹⁴/cm² (Suarez-Segovia et al., IEEE Electron Device Letters), and +0.12 V for 0.56 nm of its oxide (Zheng et al., IEEE Transactions on Electron Devices, 2022). No measured shift was compared for Hg.", "limits": "There is no silicon channel, gate metal or fixed charge, and the layer was put at the interface by hand. The potentials have no explicit long-range electrostatics. PET-MAD's energies favour large dipoles more than r²SCAN's do, so it probably exaggerates differences between layers. The slab's free faces can set its gap. The melt's height is fixed by an assumed volume for each oxide, which the added thickness mostly repeats.", "note": "This is one small glass. Its step scatters from glass to glass by 0.6 to 1.2 V, depending on the layer, so only the mean of many is a prediction. A state's shares are as the DFT code divides it among the atoms, and another division would give other shares.", "zero_of_the_shifts": "The blank only adds HfO₂ to HfO₂, which should shift nothing, yet its vacuum step lies 0.26 ± 0.05 V from that of the stack with no layer, for an unknown cause. So the zero of these shifts is unsure by about that much, and those from the blank were mostly more negative than the measured ones.", "threshold_shift_of_all_cells_V": {"mean": -0.323, "standard_error": 0.075, "cells": 103, "mean_from_the_stack_with_no_layer": -0.052}, "r2SCAN": {"vacuum_step_hafnia_less_silica_eV": -1.195, "slab_gap_eV": 2.854, "highest_filled_state_shares": {"O": 0.84, "Si": 0.0, "Hf": 0.04, "Hg": 0.11, "Al": 0.0}, "lowest_empty_state_shares": {"O": 0.49, "Si": 0.02, "Hf": 0.02, "Hg": 0.44, "Al": 0.03}, "threshold_shift_V": -0.233, "largest_force_left_eV_per_angstrom": 0.036, "dopants": {"Al": {"effective_coordination_number": 4.06, "oxygen_bond_angstrom": 1.787, "share_of_its_oxygens_on_Si": 0.53, "share_of_its_oxygens_on_Hf": 0.53}, "Hg": {"effective_coordination_number": 1.94, "oxygen_bond_angstrom": 2.173, "share_of_its_oxygens_on_Si": 0.29, "share_of_its_oxygens_on_Hf": 0.57}}, "Si_O_Si_bridges": 43, "oxygens_on_one_Si": 11, "O_O_bonds": 1}, "structure_from_the_learned_potentials": {"cell_angstrom": [10.5, 10.5, 29.0], "elements": "O Si Si Si O O O Si O O O Si Si O Si O Si Si Si O Si O O Si O O O Si Si O O O O O Si O O Si O O Si O O O O Si O O Si O O O O Si O Si O O O Si Si O O Si O O O O O O O O O O O O O O O Hf O O O Hf O O O Hf O O Hf O Hf O O O O Hf O O O Hf O O Hf O O Hf Hf Hf O O O Hf O Hf O O O O O Hf Hf Hf Hf O O O Hf Hf O O Hf O O O Hf Hf Hf O Hf O O O Hg Al O O O O O O Hg Hg O O O Al O Hg Al Al", "tags": "001111000001101110010001101001100011101001111100110101001111100011011110122121111112121212212111211222211221211221212212121221111222122211212221111111111111111111", "positions_angstrom": [[3.377, 3.662, 6.01], [4.443, 4.417, 6.994], [7.174, 6.577, 9.181], [8.5, 3.41, 15.719], [7.936, 7.0, 12.304], [0.998, 6.196, 12.207], [4.053, 10.207, 8.459], [3.452, 9.07, 7.456], [10.32, 10.194, 5.824], [0.429, 7.787, 7.107], [9.6, 4.135, 7.322], [3.046, 9.877, 12.199], [4.796, 0.297, 9.767], [0.727, 4.237, 5.367], [3.611, 3.833, 12.791], [4.503, 1.857, 9.901], [0.91, 7.695, 11.513], [1.226, 7.245, 8.456], [0.24, 4.218, 8.44], [3.281, 5.257, 13.471], [5.361, 7.169, 6.939], [0.87, 9.965, 8.279], [9.397, 2.346, 5.333], [8.486, 8.19, 11.359], [0.639, 1.282, 10.152], [4.699, 8.564, 6.552], [8.222, 1.872, 10.881], [9.644, 3.925, 5.735], [10.428, 0.563, 8.954], [2.212, 8.523, 11.951], [9.038, 10.365, 9.431], [4.219, 6.012, 6.872], [7.773, 5.666, 7.966], [6.551, 6.678, 5.947], [1.46, 2.198, 11.366], [4.331, 4.028, 11.331], [9.933, 3.805, 9.782], [0.819, 9.331, 6.779], [4.64, 3.186, 13.963], [2.749, 7.837, 8.294], [1.814, 3.294, 6.213], [8.254, 7.641, 9.827], [1.919, 0.582, 12.004], [8.697, 2.075, 16.685], [6.266, 5.266, 13.157], [2.349, 6.063, 14.526], [6.019, 4.172, 6.602], [0.948, 5.666, 8.552], [7.849, 0.346, 10.409], [6.408, 0.197, 9.69], [9.992, 1.498, 7.701], [10.021, 8.46, 11.913], [1.41, 1.772, 5.803], [3.811, 3.302, 9.95], [2.364, 9.515, 6.328], [7.235, 5.285, 6.457], [1.769, 5.03, 15.692], [2.234, 3.104, 10.234], [0.767, 7.69, 9.929], [9.234, 3.169, 11.114], [7.285, 5.518, 11.962], [4.112, 3.984, 8.519], [5.928, 7.349, 8.466], [10.37, 1.303, 6.119], [6.672, 5.677, 10.441], [0.01, 2.704, 12.021], [1.483, 3.366, 7.811], [7.828, 9.676, 11.579], [4.223, 10.073, 11.119], [8.398, 4.328, 11.863], [0.984, 6.589, 13.641], [8.346, 4.826, 5.34], [3.131, 7.359, 15.057], [3.384, 5.341, 21.849], [10.383, 0.09, 21.846], [8.467, 1.486, 19.998], [6.882, 7.868, 21.659], [2.076, 9.6, 16.338], [8.691, 4.904, 16.314], [3.314, 7.958, 19.56], [5.146, 6.732, 19.944], [1.748, 1.512, 20.019], [1.133, 1.713, 16.078], [10.384, 3.867, 23.235], [4.855, 9.227, 19.383], [8.632, 2.574, 23.606], [10.401, 1.184, 18.454], [1.633, 1.204, 22.129], [6.678, 1.563, 18.018], [5.132, 7.826, 23.615], [3.384, 3.866, 23.232], [7.118, 3.236, 14.947], [5.135, 1.203, 22.129], [0.434, 3.857, 17.669], [1.648, 6.694, 20.024], [6.818, 4.271, 18.07], [3.382, 2.615, 21.646], [8.488, 0.404, 18.186], [5.099, 1.441, 19.973], [1.637, 5.014, 23.666], [3.383, 0.088, 21.843], [8.633, 6.459, 22.146], [1.632, 2.573, 23.6], [8.809, 3.987, 19.556], [1.736, 5.365, 18.267], [8.634, 10.27, 23.663], [10.384, 5.343, 21.854], [6.914, 8.131, 19.468], [10.382, 9.123, 23.242], [1.59, 0.327, 17.741], [3.362, 6.718, 18.01], [5.133, 2.572, 23.601], [10.376, 2.619, 21.648], [8.532, 5.467, 18.218], [5.134, 5.012, 23.665], [10.403, 7.959, 19.547], [10.374, 7.87, 21.66], [8.631, 7.827, 23.621], [10.408, 6.546, 18.098], [6.882, 2.616, 21.647], [5.082, 3.998, 19.799], [8.633, 1.206, 22.132], [6.852, 2.892, 19.554], [5.136, 6.455, 22.143], [6.885, 3.866, 23.234], [6.886, 9.553, 17.977], [4.737, 10.127, 16.086], [9.105, 0.44, 14.292], [5.191, 0.261, 18.141], [3.383, 9.122, 23.238], [6.885, 5.342, 21.851], [1.634, 10.269, 23.66], [0.022, 2.813, 19.557], [5.132, 10.268, 23.661], [1.631, 7.827, 23.613], [8.635, 5.014, 23.667], [5.105, 5.365, 18.204], [3.39, 2.771, 19.529], [6.884, 9.121, 23.241], [1.684, 4.065, 19.824], [1.634, 6.456, 22.143], [6.884, 0.088, 21.846], [3.381, 7.866, 21.658], [8.587, 6.768, 19.998], [4.676, 1.358, 14.959], [9.928, 1.173, 15.725], [3.418, 4.15, 17.926], [2.374, 2.831, 12.693], [9.694, 10.154, 16.699], [3.38, 1.276, 17.974], [3.548, 9.88, 13.716], [5.403, 5.414, 15.967], [8.114, 9.12, 15.046], [6.538, 7.163, 15.458], [8.86, 9.228, 19.421], [6.908, 6.778, 18.018], [9.921, 3.144, 14.905], [0.818, 3.506, 15.961], [1.604, 9.142, 19.085], [0.121, 0.238, 13.029], [5.876, 4.383, 14.604], [3.334, 9.086, 15.306]]}, "structure_after_r2SCAN": {"cell_angstrom": [10.5, 10.5, 29.0], "elements": "O Si Si Si O O O Si O O O Si Si O Si O Si Si Si O Si O O Si O O O Si Si O O O O O Si O O Si O O Si O O O O Si O O Si O O O O Si O Si O O O Si Si O O Si O O O O O O O O O O O O O O O Hf O O O Hf O O O Hf O O Hf O Hf O O O O Hf O O O Hf O O Hf O O Hf Hf Hf O O O Hf O Hf O O O O O Hf Hf Hf Hf O O O Hf Hf O O Hf O O O Hf Hf Hf O Hf O O O Hg Al O O O O O O Hg Hg O O O Al O Hg Al Al", "tags": "001111000001101110010001101001100011101001111100110101001111100011011110122121111112121212212111211222211221211221212212121221111222122211212221111111111111111111", "positions_angstrom": [[3.377, 3.662, 6.01], [4.443, 4.417, 6.994], [7.178, 6.586, 9.171], [8.492, 3.548, 15.613], [7.931, 7.022, 12.278], [0.947, 6.233, 12.156], [4.053, 10.207, 8.459], [3.452, 9.07, 7.456], [10.32, 10.194, 5.824], [0.429, 7.787, 7.107], [9.6, 4.135, 7.322], [3.06, 9.89, 12.151], [4.784, 0.309, 9.763], [0.727, 4.237, 5.367], [3.585, 3.883, 12.76], [4.37, 1.838, 9.937], [0.874, 7.742, 11.487], [1.226, 7.245, 8.456], [0.24, 4.218, 8.44], [3.231, 5.326, 13.381], [5.361, 7.169, 6.939], [0.87, 9.965, 8.279], [9.397, 2.346, 5.333], [8.458, 8.223, 11.339], [0.656, 1.322, 10.116], [4.699, 8.564, 6.552], [8.218, 1.897, 10.889], [9.644, 3.925, 5.735], [10.428, 0.563, 8.954], [2.181, 8.556, 11.932], [9.039, 10.385, 9.453], [4.219, 6.012, 6.872], [7.773, 5.666, 7.966], [6.551, 6.678, 5.947], [1.454, 2.246, 11.332], [4.328, 4.045, 11.311], [9.9, 3.827, 9.768], [0.819, 9.331, 6.779], [4.595, 3.262, 13.95], [2.749, 7.837, 8.294], [1.814, 3.294, 6.213], [8.243, 7.665, 9.806], [1.968, 0.616, 11.927], [8.699, 2.228, 16.597], [6.216, 5.323, 13.103], [2.322, 6.144, 14.444], [6.019, 4.172, 6.602], [0.948, 5.666, 8.552], [7.834, 0.382, 10.406], [6.398, 0.297, 9.666], [9.992, 1.498, 7.701], [9.991, 8.515, 11.876], [1.41, 1.772, 5.803], [3.772, 3.326, 9.946], [2.364, 9.515, 6.328], [7.235, 5.285, 6.457], [1.756, 5.13, 15.622], [2.186, 3.22, 10.228], [0.74, 7.712, 9.906], [9.222, 3.2, 11.112], [7.275, 5.547, 11.94], [4.112, 3.984, 8.519], [5.928, 7.349, 8.466], [10.37, 1.303, 6.119], [6.674, 5.685, 10.42], [0.009, 2.737, 11.995], [1.483, 3.366, 7.811], [7.764, 9.69, 11.547], [4.264, 10.017, 11.091], [8.384, 4.354, 11.867], [0.93, 6.626, 13.586], [8.346, 4.826, 5.34], [3.094, 7.444, 14.961], [3.37, 5.487, 21.716], [10.369, 0.236, 21.713], [8.456, 1.626, 19.862], [6.869, 8.015, 21.526], [2.028, 9.705, 16.234], [8.656, 5.054, 16.175], [3.297, 8.088, 19.437], [5.132, 6.864, 19.811], [1.743, 1.641, 19.876], [1.115, 1.832, 15.977], [10.37, 4.013, 23.102], [4.838, 9.353, 19.27], [8.618, 2.72, 23.473], [10.393, 1.28, 18.347], [1.619, 1.35, 21.996], [6.656, 1.696, 17.883], [5.119, 7.972, 23.481], [3.37, 4.012, 23.099], [7.108, 3.323, 14.857], [5.121, 1.349, 21.996], [0.399, 3.978, 17.553], [1.632, 6.829, 19.89], [6.809, 4.411, 17.96], [3.368, 2.761, 21.512], [8.463, 0.535, 18.07], [5.09, 1.573, 19.847], [1.623, 5.16, 23.533], [3.369, 0.234, 21.71], [8.62, 6.605, 22.013], [1.619, 2.719, 23.466], [8.798, 4.119, 19.426], [1.716, 5.496, 18.138], [8.62, 10.416, 23.53], [10.37, 5.489, 21.72], [6.895, 8.256, 19.338], [10.369, 9.269, 23.108], [1.594, 0.459, 17.641], [3.343, 6.855, 17.883], [5.12, 2.718, 23.468], [10.362, 2.765, 21.515], [8.517, 5.601, 18.095], [5.12, 5.159, 23.531], [10.392, 8.092, 19.417], [10.361, 8.016, 21.527], [8.617, 7.973, 23.488], [10.395, 6.678, 17.969], [6.868, 2.763, 21.513], [5.063, 4.129, 19.667], [8.619, 1.352, 21.998], [6.836, 3.026, 19.422], [5.122, 6.601, 22.009], [6.871, 4.012, 23.101], [6.872, 9.685, 17.866], [4.695, 10.194, 16.025], [9.143, 0.55, 14.164], [5.18, 0.383, 18.036], [3.37, 9.268, 23.105], [6.872, 5.488, 21.718], [1.621, 10.415, 23.527], [-0.0, 2.939, 19.421], [5.118, 10.414, 23.528], [1.617, 7.973, 23.48], [8.621, 5.161, 23.534], [5.081, 5.493, 18.081], [3.375, 2.91, 19.398], [6.87, 9.267, 23.107], [1.663, 4.197, 19.696], [1.62, 6.602, 22.01], [6.87, 0.234, 21.713], [3.367, 8.012, 21.524], [8.575, 6.899, 19.864], [4.589, 1.423, 14.9], [9.906, 1.319, 15.608], [3.397, 4.277, 17.8], [2.369, 2.854, 12.67], [9.644, 10.288, 16.564], [3.378, 1.416, 17.839], [3.553, 9.931, 13.666], [5.372, 5.511, 15.882], [8.2, 9.189, 15.044], [6.566, 7.249, 15.336], [8.851, 9.355, 19.287], [6.898, 6.919, 17.886], [9.91, 3.263, 14.804], [0.807, 3.613, 15.861], [1.592, 9.27, 18.964], [0.213, 0.288, 13.012], [5.847, 4.452, 14.557], [3.308, 9.158, 15.251]]}, "run_times": ["melt and quench of 2 cells with the learned potential PET-MAD, 64 runs (162 atoms): 2,296 to 6,358 s each on 4 vCPUs (AMD EPYC, Intel Xeon).", "r²SCAN relaxation, 126 runs (162 atoms): 115 to 1,462 s each on 16 vCPUs (AMD EPYC, Intel Xeon).", "HSE06 single point, 4 runs (162 atoms): 617 to 666 s each on 16 vCPUs (AMD EPYC)."]}